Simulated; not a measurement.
{"formula": "LaYSi", "space_group": "P4/nmm", "property": "plasma frequency and Fermi velocity", "method": {"name": "r²SCAN", "program": "The DFT code and BoltzTraP2 26.3.1", "known_error": "In our tests on 28 metals, its plasma frequencies missed the measured ones by 13% in the median and were mostly too high, most of all in the magnets Fe and FeSn, at 1.7 and 2.6 times the measured."}, "notes": ["BoltzTraP2 interpolated the bands from 126 irreducible k-points. The sums over the Fermi surface are at 300 K, without spin–orbit coupling. The plasma frequency is Drude's, unscreened. All electrons are taken to have one mean free path λ, which isn't calculated. Correlations that make electrons heavier are left out.", "These are the figures of the magnetic order that is given, and can change much with that order.", "The remaining notes are on the crystal's structure and ground state.", "r²SCAN can give a metal moments that are too large, or that the real one lacks, and can choose the wrong order."], "caution": "The crystal's structure or ground state is in some doubt; see the notes after the results.", "structure": {"origin_choice": 2, "cell": {"a": 4.552, "c": 8.198}, "sites": [["La", "2c", 0.25, 0.25, 0.3647], ["Y", "2a", 0.75, 0.25, 0], ["Si", "2c", 0.25, 0.25, 0.7564]], "relaxed_in": "r²SCAN", "starting_structure": "a calculated one from the Alexandria database"}, "values": {"plasma_frequency_eV": 2.34, "rms_fermi_velocity_1e5_m_per_s": 3.37, "resistivity_times_mean_free_path_1e-16_ohm_m2": 32.2, "lowest_plasma_frequency_eV": 2.3, "highest_plasma_frequency_eV": 2.43, "resistivity_times_mean_free_path_along_best_axis_1e-16_ohm_m2": 29.7, "resistivity_times_mean_free_path_along_worst_axis_1e-16_ohm_m2": 33.6, "spin_polarisation_of_current_percent": 41}, "ground_state": {"method": "r²SCAN", "program": "dft", "energy_above_hull_meV_per_atom": 47, "magnetic_order": "ferromagnetic"}, "notes_on_the_results": {"notes": ["The plasma frequency is 2.30 eV in the ab plane and 2.43 along c, with a root mean square of 2.34.", "The resistivity times λ is 33.6 × 10⁻¹⁶ Ω m² in the ab plane and 29.7 along c, with a harmonic mean of 32.2.", "The mean plasma frequency is 1.97 eV for the majority spin and 1.27 eV for the minority spin, which add in squares. In these sums the two spins have 0.29 and 0.24 states per eV and atom, with root-mean-square velocities of 3.83 and 2.72 × 10⁵ m/s. With one relaxation time, the current's spin polarisation is 41%, in favour of the majority spin.", "The remaining notes are on the crystal's structure and ground state.", "Another structure of this formula, one built by analogy with a form of LaScSi, in space group I4/mmm, lies 12 meV per atom below the crystal."]}, "run_times": {"this_property": ["r²SCAN single point with band energies (6 atoms, 512 k-points, bands at 50 k-points, spin-polarised): 34 s on 4 vCPUs (Intel Xeon).", "r²SCAN single point with band energies, 2 runs (6 atoms, 512 k-points, spin-polarised): 13 s (bands at 126 k-points) and 21 s (bands at 320 k-points) on 16 vCPUs (Intel Xeon).", "BoltzTraP2, band interpolation and Boltzmann transport, 2 runs (6 atoms, 10 bands): 3 s (50 irreducible k-points) and 4 s (126 irreducible k-points) on 4 vCPUs (AMD EPYC).", "Together these used 12 vCPU-minutes."]}}